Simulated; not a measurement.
{"property": "hyperfine couplings of a paramagnetic defect, as ESR and ENDOR would see them", "host": "α-quartz SiO₂", "formula": "SiO2", "defect": "Hf on a site of Si next to an interstitial Li", "symbol": "Hf_Si–Li_i", "charge": 0, "spin_S": "1/2", "method": "Every coupling is calculated by DFT, and not measured, in the plane-wave PAW program VASP 6.6.1 (a patched build), with the tensors as in Szász, Hornos, Marsman and Gali (Phys. Rev. B 88, 075202). Each is under its method's name: the screened hybrid HSE06; DD-PBE0, an unscreened hybrid with a share of 1/ε∞ = 0.417 of exact exchange (with ε∞ from r²SCAN in our DFT code); the meta-GGA r²SCAN; or the GGA PBEsol. With less exact exchange a trapped carrier tends to spread further. The cell has 144 sites, on r²SCAN's lattice from our DFT code, with the Γ point alone, a cutoff of 435 eV and the PAW files Hf_sv, Li_sv_GW, O and Si_GW. The starting structure and the spin came from an earlier search over sites, shapes and spins, in r²SCAN and HSE06 in our DFT code. HSE06 relaxed it at that spin, aiming at forces under 0.05 eV/Å. Each method was then made self-consistent at that one structure and spin, from HSE06's orbitals. The contact term includes VASP's perturbative term for the core's polarisation at O, which VASP finds with a GGA's potential in every method. It leaves out the frozen core's polarisation at Hf and Si. No quadrupole coupling is given for Hf, as the field gradient there depends too much on the PAW file or on spin–orbit coupling. The calculation is scalar-relativistic, with no spin–orbit coupling, and so has no g shift and no orbital term. It has no vibrations either. Nuclear spins, moments and abundances are from EasySpin's table, after Stone (IAEA INDC(NDS)-0658 and 0650).", "lab_check": "Couplings of a host's own d metal, or of a guest like it, with spin in its d shell are hardly checked, and may be as poor as those of other transition metals. For transition-metal guests' own nuclei, the method missed its check against 28 measured couplings: HSE06's median error in a coupling's size was 39%, with 8 within 30%. DD-PBE0's was 39%, r²SCAN's 51% and PBEsol's 48%. Even the 16 d³ and d⁵ ions of V to Fe, which have little orbital moment, were all too small in size in HSE06, by 30 to 57%. The 5 d⁷ and d⁸ ions of Co, Ni and Cu, whose orbital term is left out, were all too large, by 15 to 216%. For nuclei other than transition-metal guests' own, the method passed its check against 73 measured couplings of 45 centres: HSE06's median error in a coupling's size was 7%, with 65 within 30%. DD-PBE0's was 7%, r²SCAN's 10% and PBEsol's 19%. HSE06's median error in 16 measured quadrupole couplings' sizes was 8%, and 58 of 71 centres had the point group of their source's model. Signs weren't checked, and many of the measured values were read from abstracts or from others' tables. Another 8 measured centres have no finished calculation.", "known_error": "In tests in HSE06 on a few centres, the largest coupling of the atom with the most spin changed by up to 7% in a cell twice as large (5 centres, in SiC, AlN, Si₃N₄ and HfO₂), by up to 3% with a higher cutoff and finer grids (9 centres), and by under 1% when relaxed further (10). In the first two of those tests, weaker couplings changed by up to 11% and 6%. All of those were at the Γ point. For five more centres in smaller cells of InGaZnO₄, In₂O₃ and ZnO, three of them at a mean-value point, the higher cutoff and finer grids changed none by over 4%. In narrower gaps the spin reaches further, and the errors are larger: for Se⁺ in Si, in PBEsol, 512 sites on a mesh changed the nearest Si's coupling by about 20%, and a weaker one by over a factor of two. Each PAW file was tested on a few small radicals or free ions, against all-electron X2C in PySCF in the same functional, with the coupling's operator by our own code. Each isotope below has VASP's error in a for the worst test with s-like spin, and for the worst with pure p or d spin, whose a comes from polarisation alone, where there was such a test. Those errors are percentages of the all-electron HSE06 value, and a positive one lies on the side away from zero. With p or d spin, much of r²SCAN's and PBEsol's difference from HSE06 in a is this error in the core's treatment, so b and the atoms' spins compare the functionals more fairly. The field gradients weren't tested in that way. Quadrupole couplings of B, Zn, Ga, Ge and In may be somewhat off. Searching 61 defects again, with three times the random moves, found a lower state at 7 of their 183 stable charges (4%).", "definitions": "Couplings are for H = S·A·I, with the state's whole spin S, and include the sign of the isotope's magnetic moment. The isotropic part a is the contact term. The axial part b is half of the dipolar principal value of largest size, so an axial tensor has a + 2b along its axis and a − b across it. At g = 2, 28.0 MHz splits a line by 1 mT. Vzz is the electric field gradient's principal value of largest size, and η is |Vxx − Vyy|/|Vzz|. In the methods other than HSE06, b and Vzz are from the principal values whose axes lie nearest to HSE06's. An atom's spin is the net spin, in electrons, of all the space that is nearer to it than to any other atom, so a vacancy's is shared among its neighbours. The parts by angular momentum are those within its PAW sphere, which misses much of a diffuse orbital and can take in some of a neighbour's. Places are in Å from the defect's middle. They and the axes are in the Cartesian frame of the primitive cell below. A small v is a vacancy.", "notes": ["In the search this charge was never the lowest, at any Fermi level in the gap, so it would be seen only out of equilibrium, as after light or irradiation.", "Spin lies in the d shell of Hf. Except in high-spin d⁵ and octahedral d³, the missing orbital term can change its couplings by up to a factor of three, or even their sign.", "The quadrupole coupling of Li may be somewhat too large. "], "structure_in_HSE06": {"in_words": "One Li lies between the sites, with 4 O at 1.82 to 1.98 Å and 1 Si at 2.57 Å. One Hf lies 0.39 Å from a 4-fold site of Si, with 4 O at 1.94 to 2.05 Å. Those two atoms are 2.90 Å apart.", "atoms_as_element_x_y_z_spin": ["Li 1.45 0.01 0.01 0.01", "Hf -1.45 -0.01 -0.01 0.61", "O 0.15 0.77 -1.01 0.06", "O 0.14 -0.79 1.00 0.06", "O -2.45 1.55 0.56 0.04", "O -2.50 -1.54 -0.58 0.04", "O 2.97 -1.04 -0.67 0.00", "O 2.99 1.09 0.63 0.00"]}, "spin_on_all_atoms_by_element": {"HSE06": {"Hf": 0.61, "Li": 0.01, "O": 0.36, "Si": 0.02}, "DD-PBE0": {"Hf": 0.64, "Li": 0.01, "O": 0.34, "Si": 0.02}, "r²SCAN": {"Hf": 0.59, "Li": 0.01, "O": 0.38, "Si": 0.03}, "PBEsol": {"Hf": 0.51, "Li": 0.01, "O": 0.43, "Si": 0.05}}, "isotopes": {"¹⁷⁷Hf": {"I": "7/2", "γ/2π_MHz/T": 1.728, "Q_barn": 3.37, "natural_abundance_percent": 18.6, "tests_on_radicals": {"with pure d spin": "none", "with s-like spin": {"all_electron_a_in_HSE06_MHz": 511, "VASP's_error_percent": {"HSE06": 10, "r²SCAN": 10, "PBEsol": 12}}, "VASP's_error_in_b_in_HSE06_percent": -7}}, "⁷Li": {"I": "3/2", "γ/2π_MHz/T": 16.548, "Q_barn": -0.04, "natural_abundance_percent": 92.41, "tests_on_radicals": {"with s-like spin": {"all_electron_a_in_HSE06_MHz": 385, "VASP's_error_percent": {"HSE06": -5, "r²SCAN": -7, "PBEsol": -4}}}}, "¹⁷O": {"I": "5/2", "γ/2π_MHz/T": -5.774, "Q_barn": -0.0256, "natural_abundance_percent": 0.038, "tests_on_radicals": {"with s-like spin": {"all_electron_a_in_HSE06_MHz": -275, "VASP's_error_percent": {"HSE06": 3, "r²SCAN": 15, "PBEsol": 6}}, "with pure p spin": {"all_electron_a_in_HSE06_MHz": -58.8, "VASP's_error_percent": {"HSE06": 5, "r²SCAN": 69, "PBEsol": 19}}, "VASP's_error_in_b_in_HSE06_percent": 2}}, "²⁹Si": {"I": "1/2", "γ/2π_MHz/T": -8.465, "natural_abundance_percent": 4.6832, "tests_on_radicals": {"with s-like spin": {"all_electron_a_in_HSE06_MHz": -416, "VASP's_error_percent": {"HSE06": 1, "r²SCAN": -5, "PBEsol": 2}}, "with pure p spin": {"all_electron_a_in_HSE06_MHz": -145, "VASP's_error_percent": {"HSE06": 3, "r²SCAN": -15, "PBEsol": 8}}, "VASP's_error_in_b_in_HSE06_percent": -1}}}, "about_the_shells": "No symmetry was imposed on the runs. The approximate point group has those of the crystal's operations that keep the nearby atoms within 0.07 Å (0.2 Å in a flexible network, if its bonds match), and the main spins and their couplings within 15%, in HSE06 or on a mesh if one was run. Spins and tensors are averaged over it, since the supercell and its k-point often have less symmetry than the defect. Where they split like nuclei by more than that, the group found is too low. A shell is the nuclei of one element that lie about as far from the defect's middle and whose principal values match within about 5% of the largest, by symmetry or by chance. Its values are their mean, and its place, neighbours and axis are those of one of them. Only the defect's own atoms, those with the most spin and the most strongly coupled are given, and none that lies nearly as close to the defect's image in the next cell. The values are for one frozen structure, whose spin can be gathered on fewer atoms than ESR finds. A real centre that hops or tunnels between like distortions shows their average, and one on another of the host's sites may differ.", "approximate_point_group": "C2", "shells": [{"nucleus": "¹⁷⁷Hf", "count": 1, "role": "the defect's own and the one with the most spin in HSE06", "place_Å": "-1.45 -0.01 -0.01", "neighbours": "4 O at 1.94 to 2.05 Å", "spin_on_each_atom": {"HSE06": 0.607, "DD-PBE0": 0.64, "r²SCAN": 0.587, "PBEsol": 0.509}, "spin_in_its_sphere_in_HSE06": {"s": 0.022, "p": 0.001, "d": 0.408}, "isotropic_a_MHz": {"HSE06": 704, "DD-PBE0": 684, "r²SCAN": 723, "PBEsol": 695}, "axial_b_MHz": {"HSE06": 7.25, "DD-PBE0": 9.39, "r²SCAN": 7.61, "PBEsol": 3.76}, "principal_values_in_HSE06_MHz": [718, 698, 696], "axis_of_b_in_HSE06": "1.00 0.00 0.00"}, {"nucleus": "⁷Li", "count": 1, "role": "the defect's own", "place_Å": "1.45 0.01 0.01", "from_the_nearest_atom_with_the_most_spin_Å": 2.9, "neighbours": "4 O at 1.82 to 1.98 Å and 1 Si at 2.57 Å", "spin_on_each_atom": {"HSE06": 0.007, "DD-PBE0": 0.006, "r²SCAN": 0.008, "PBEsol": 0.01}, "spin_in_its_sphere_in_HSE06": {"s": 0.001}, "isotropic_a_MHz": {"HSE06": 9.69, "DD-PBE0": 8.63, "PBEsol": 12.4}, "axial_b_MHz": {"HSE06": 0.68, "DD-PBE0": 0.73, "r²SCAN": 0.64, "PBEsol": 0.55}, "principal_values_in_HSE06_MHz": [11.1, 9.26, 8.75], "axis_of_b_in_HSE06": "1.00 0.00 0.00", "quadrupole_coupling_eQVzz/h_MHz": {"HSE06": -0.14, "DD-PBE0": -0.14, "r²SCAN": -0.14, "PBEsol": -0.14}}, {"nucleus": "¹⁷O", "count": 2, "place_Å": "0.14 -0.79 1.00", "from_the_nearest_atom_with_the_most_spin_Å": 2.04, "neighbours": "1 Si at 1.59 Å, 1 Li at 1.82 Å and 1 Hf at 2.04 Å", "spin_on_each_atom": {"HSE06": 0.065, "DD-PBE0": 0.064, "r²SCAN": 0.064, "PBEsol": 0.062}, "spin_in_its_sphere_in_HSE06": {"s": 0.002, "p": 0.014}, "isotropic_a_MHz": {"HSE06": -23.2, "DD-PBE0": -20.0, "r²SCAN": -31.0, "PBEsol": -30.5}, "core's_part_of_a_in_HSE06_MHz": 2.33, "axial_b_MHz": {"HSE06": -4.21, "DD-PBE0": -4.29, "r²SCAN": -4.47, "PBEsol": -3.75}, "principal_values_in_HSE06_MHz": [-31.6, -19.6, -18.4], "axis_of_b_in_HSE06": "0.79 -0.18 -0.59", "quadrupole_coupling_eQVzz/h_MHz": {"HSE06": -2.96, "DD-PBE0": -3.02, "r²SCAN": -2.7, "PBEsol": -2.75}, "η_in_HSE06": 0.4}, {"nucleus": "¹⁷O", "count": 2, "place_Å": "-3.08 1.81 -2.42", "from_the_nearest_atom_with_the_most_spin_Å": 3.43, "neighbours": "2 Si at 1.61 Å", "spin_on_each_atom": {"HSE06": 0.033, "DD-PBE0": 0.032, "r²SCAN": 0.034, "PBEsol": 0.036}, "spin_in_its_sphere_in_HSE06": {"s": 0.002, "p": 0.004}, "isotropic_a_MHz": {"HSE06": -22.8, "DD-PBE0": -19.3, "r²SCAN": -26.6, "PBEsol": -31.2}, "core's_part_of_a_in_HSE06_MHz": 0.33, "axial_b_MHz": {"HSE06": -1.14, "DD-PBE0": -1.17, "r²SCAN": -1.29, "PBEsol": -0.89}, "principal_values_in_HSE06_MHz": [-25.1, -21.7, -21.6], "axis_of_b_in_HSE06": "-0.55 0.60 -0.58", "quadrupole_coupling_eQVzz/h_MHz": {"HSE06": -5.56, "DD-PBE0": -5.65, "r²SCAN": -5.31, "PBEsol": -5.24}, "η_in_HSE06": 0.19}, {"nucleus": "¹⁷O", "count": 2, "place_Å": "-2.50 -1.54 -0.58", "from_the_nearest_atom_with_the_most_spin_Å": 1.94, "neighbours": "1 Si at 1.60 Å and 1 Hf at 1.94 Å", "spin_on_each_atom": {"HSE06": 0.041, "DD-PBE0": 0.04, "r²SCAN": 0.041, "PBEsol": 0.041}, "spin_in_its_sphere_in_HSE06": {"s": 0.001, "p": -0.001}, "isotropic_a_MHz": {"HSE06": -6.01, "DD-PBE0": -2.63, "r²SCAN": -8.76, "PBEsol": -13.6}, "core's_part_of_a_in_HSE06_MHz": -0.19, "axial_b_MHz": {"HSE06": -1.09, "DD-PBE0": -1.08, "r²SCAN": -1.41, "PBEsol": -1.02}, "principal_values_in_HSE06_MHz": [-8.2, -5.99, -3.86], "quadrupole_coupling_eQVzz/h_MHz": {"HSE06": -2.66, "DD-PBE0": -2.75, "r²SCAN": -2.46, "PBEsol": -2.38}, "η_in_HSE06": 0.04}, {"nucleus": "¹⁷O", "count": 2, "place_Å": "-0.69 -2.50 -2.33", "from_the_nearest_atom_with_the_most_spin_Å": 3.49, "neighbours": "2 Si at 1.62 to 1.63 Å", "spin_on_each_atom": {"HSE06": 0.011, "DD-PBE0": 0.01, "r²SCAN": 0.012, "PBEsol": 0.014}, "spin_in_its_sphere_in_HSE06": {"s": 0.001, "p": 0.003}, "isotropic_a_MHz": {"HSE06": -6.0, "DD-PBE0": -4.29, "r²SCAN": -7.45, "PBEsol": -11.8}, "core's_part_of_a_in_HSE06_MHz": 0.35, "axial_b_MHz": {"HSE06": -0.74, "DD-PBE0": -0.71, "r²SCAN": -0.83, "PBEsol": -0.69}, "principal_values_in_HSE06_MHz": [-7.48, -5.31, -5.21], "axis_of_b_in_HSE06": "-0.18 0.92 0.34", "quadrupole_coupling_eQVzz/h_MHz": {"HSE06": -5.49, "DD-PBE0": -5.57, "r²SCAN": -5.24, "PBEsol": -5.21}, "η_in_HSE06": 0.12}, {"nucleus": "¹⁷O", "count": 2, "place_Å": "-3.01 2.02 3.11", "from_the_nearest_atom_with_the_most_spin_Å": 4.03, "neighbours": "2 Si at 1.60 to 1.62 Å", "spin_on_each_atom": {"HSE06": 0.006, "DD-PBE0": 0.005, "r²SCAN": 0.007, "PBEsol": 0.008}, "spin_in_its_sphere_in_HSE06": {"p": 0.001}, "isotropic_a_MHz": {"HSE06": -3.72, "DD-PBE0": -2.44, "r²SCAN": -4.73, "PBEsol": -8.14}, "core's_part_of_a_in_HSE06_MHz": 0.06, "axial_b_MHz": {"HSE06": -0.31, "DD-PBE0": -0.29, "r²SCAN": -0.32, "PBEsol": -0.25}, "principal_values_in_HSE06_MHz": [-4.33, -3.45, -3.38], "axis_of_b_in_HSE06": "-0.46 0.79 0.40", "quadrupole_coupling_eQVzz/h_MHz": {"HSE06": -5.12, "DD-PBE0": -5.21, "r²SCAN": -4.88, "PBEsol": -4.85}, "η_in_HSE06": 0.3}, {"nucleus": "²⁹Si", "count": 2, "place_Å": "-2.24 -2.47 -1.85", "from_the_nearest_atom_with_the_most_spin_Å": 3.17, "neighbours": "4 O at 1.60 to 1.63 Å", "spin_on_each_atom": {"HSE06": 0.005, "DD-PBE0": 0.004, "r²SCAN": 0.005, "PBEsol": 0.006}, "isotropic_a_MHz": {"HSE06": 1.88, "DD-PBE0": 1.0, "r²SCAN": 1.9, "PBEsol": 2.28}, "axial_b_MHz": {"HSE06": 0.24, "DD-PBE0": 0.23, "r²SCAN": 0.23, "PBEsol": 0.24}, "principal_values_in_HSE06_MHz": [2.36, 1.84, 1.45]}], "agreement_between_methods": {"about": "Each is against HSE06. The overlap is 1 − Σ|s − s′|/Σ(|s| + |s′|) over all atoms, and is 1 where their spins are the same. The counts and the mean are over the shells above that have a principal value of 5 MHz or more in HSE06, and the mean is of the changes' sizes, in the principal value whose axis lies nearest to that of HSE06's largest.", "DD-PBE0": {"overlap_of_the_atoms'_spins": 0.97, "shells_with_the_same_sign_of_a": "6 of 6", "same_strongest_shell": true, "mean_change_in_the_largest_principal_value_percent": 17}, "r²SCAN": {"overlap_of_the_atoms'_spins": 0.98, "shells_with_the_same_sign_of_a": "5 of 5", "same_strongest_shell": true, "mean_change_in_the_largest_principal_value_percent": 22}, "PBEsol": {"overlap_of_the_atoms'_spins": 0.9, "shells_with_the_same_sign_of_a": "6 of 6", "same_strongest_shell": true, "mean_change_in_the_largest_principal_value_percent": 41}}, "host_crystal": {"space_group": "P3_221", "primitive_cell_Å": ["4.9192 0.0000 0.0000", "-2.4596 4.2602 0.0000", "0.0000 0.0000 5.4160"], "supercell_matrix": [[-2, 1, 0], [-2, -3, 0], [2, 1, 2]], "nearest_image_Å": 13}, "run_times": ["a rough start in PBEsol or PBEsol+U, an HSE06 relaxation, and the couplings in HSE06 and then in the three other methods, in VASP (145 atoms): 4,218 s on 16 vCPUs (Intel Xeon)."]}